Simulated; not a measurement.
{"formula": "RbPdHCl6", "space_group": "P-1", "property": "effective masses", "method": {"name": "r²SCAN+rVV10 without spin–orbit coupling or phonons, as the bare bands' conductivity masses, averaged over each edge's carriers at 300 K", "program": "The DFT code and BoltzTraP2 26.3.1"}, "notes": ["A carrier's mass is the harmonic mean over directions.", "The distance to the next band is the least at one k-point, among the states within 0.1 eV of the edge.", "Values are capped at 50 mₑ. A heavier mass is only rough, and the interpolation's noise can make it far too light.", "Coordinates of k are in the reciprocal axes of the conventional cell.", "The remaining notes are on the crystal's structure and ground state.", "In our tests on compounds of Rh, Ir, Pd, Pt or Au with oxygen or a halogen, the gap in r²SCAN+rVV10 was typically 30 to 50% narrower than HSE06's, which may itself be too wide."], "caution": "Some of these results are doubtful; see the notes after them.", "values": {"electron_mass_mₑ": 1.9, "electron_masses_by_direction_mₑ": {"at 6° from c": 0.98, "at 18° from the normal to the bc plane": 2.4, "at 14° from [1−10]": 6.6}, "electron_density_of_states_mass_mₑ": 2.4, "effective_density_of_conduction_states_at_300_K_per_cm3": 9.5e+19, "conduction_bottom_at": "zone-boundary point k = (0.5, −0.5, 0)", "distance_to_the_next_conduction_band_eV": 0.33, "hole_mass_mₑ": 2.2, "hole_masses_by_direction_mₑ": {"at 29° from [110]": 1.2, "along c": 1.9, "at 4° from [1−10]": "over 50"}, "hole_density_of_states_mass_mₑ": 5.3, "effective_density_of_valence_states_at_300_K_per_cm3": 3.1e+20, "valence_top_at": "near k = (−0.24, 0.24, 0.5)", "distance_to_the_next_valence_band_eV": 0.26}, "structure": {"cell": {"a": 5.928, "b": 6.103, "c": 7.538, "alpha": 104.39, "beta": 107.94, "gamma": 109.17}, "sites": [["Rb", "1a", 0, 0, 0], ["Pd", "1g", 0, 0.5, 0.5], ["H", "1h", 0.5, 0.5, 0.5], ["Cl", "2i", 0.082, 0.5934, 0.2381], ["Cl", "2i", 0.2793, 0.3041, 0.5264], ["Cl", "2i", 0.3546, 0.8787, 0.7397]], "relaxed_in": "r²SCAN+rVV10", "starting_structure": "a calculated one from the Alexandria database"}, "ground_state": {"method": "r²SCAN+rVV10", "program": "dft", "energy_above_hull_meV_per_atom": 58, "magnetic_order": "none"}, "notes_on_the_results": {"notes": ["Holes, whose edge lies at a point near k = (−0.24, 0.24, 0.5): 1.19 mₑ at 29° from [110], 1.92 along c and 440 at 4° from [1−10], with a harmonic mean of 2.20. Their density-of-states mass, with all bands and valleys, is 5.35 mₑ. At the edge's own wavevector, the next band lies 0.42 eV lower. Among the states within 0.1 eV of the edge, that vertical distance falls to about 0.26 eV.", "The gap of these bands, 1.13 eV, is well under HSE06's with spin–orbit coupling, 2.06, so their edges may be other states than the real ones, or have other shapes."], "on_the_method": {"known_error": "These bands' gap is far from HSE06's, which our tests don't cover, and a light band's mass can then be off by a factor of two or more."}}, "run_times": {"this_property": ["r²SCAN+rVV10 single point with band energies, 5 runs (9 atoms, 48 k-points): from 6 s (bands at 270 k-points) to 20 s (bands at 320 k-points) on 16 vCPUs, summing to 61 s.", "r²SCAN+rVV10 single point with band energies (9 atoms, 48 k-points, bands at 1 k-point): 12 s on 4 vCPUs (Intel Xeon).", "BoltzTraP2, band interpolation and Boltzmann transport (9 atoms, 5 bands, 655 irreducible k-points): 10 s on 4 vCPUs (Intel Xeon).", "Together these used 18 vCPU-minutes."]}}